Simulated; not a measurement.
{"formula": "Gd2InSbO7", "space_group": "Imma", "property": "effective masses", "method": {"name": "r²SCAN without spin–orbit coupling or phonons, as the bare bands' conductivity masses, averaged over each edge's carriers at 300 K", "program": "The DFT code and BoltzTraP2 26.3.1", "known_error": "We have no test on magnets, whose masses depend strongly on the functional."}, "notes": ["A carrier's mass is the harmonic mean over directions.", "The distance to the next band is the least at one k-point, among the states within 0.1 eV of the edge.", "A density-of-states mass is that of one band with both spins which would hold as many carriers.", "The moments are held in their order, which a real crystal may have lost at 300 K. Another order, even of nearly the same energy, can halve or double a heavy mass.", "The remaining notes are on the crystal's structure and ground state.", "The gap in r²SCAN is typically 20 to 30% too narrow, by our tests.", "r²SCAN can choose the wrong magnetic order, or give one to a crystal that really has none."], "structure": {"cell": {"a": 7.346, "b": 7.518, "c": 10.493}, "sites": [["Gd", "4a", 0, 0, 0], ["Gd", "4c", 0.25, 0.25, 0.25], ["In", "4d", 0.25, 0.25, 0.75], ["Sb", "4b", 0, 0, 0.5], ["O", "4e", 0, 0.25, 0.1287], ["O", "4e", 0, 0.25, 0.4345], ["O", "4e", 0, 0.25, 0.8534], ["O", "16j", 0.1991, 0.0251, 0.6247]], "relaxed_in": "r²SCAN", "starting_structure": "a calculated one from the Materials Project"}, "values": {"electron_mass_mₑ": 0.39, "electron_masses_by_direction_mₑ": {"along b": 0.38, "along c": 0.39, "along a": 0.4}, "electron_density_of_states_mass_mₑ": 0.37, "effective_density_of_conduction_states_at_300_K_per_cm3": 5.6e+18, "conduction_bottom_at": "Γ", "distance_to_the_next_conduction_band_of_its_spin_eV": 1.05, "distance_to_the_conduction_bottom_of_the_other_spin_eV": 0.0, "hole_mass_mₑ": 1.3, "hole_masses_by_direction_mₑ": {"along a": 0.69, "along b": 1.6, "along c": 4.4}, "hole_density_of_states_mass_mₑ": 1.6, "effective_density_of_valence_states_at_300_K_per_cm3": 4.9e+19, "valence_top_at": "Γ", "distance_to_the_next_valence_band_of_its_spin_eV": 0.4, "distance_to_the_valence_top_of_the_other_spin_eV": 0.0}, "ground_state": {"method": "r²SCAN", "program": "dft", "energy_above_hull_meV_per_atom": 0, "magnetic_order": "ferrimagnetic"}, "notes_on_the_results": {"notes": ["The remaining notes are on the crystal's structure and ground state.", "Its opposed Gd moments are equal, as in an antiferromagnet, and it counts as ferrimagnetic only because no symmetry relates their sites."]}, "run_times": {"this_property": ["r²SCAN single point with band energies, 6 runs (22 atoms, 5×5×5 k-mesh, spin-polarised): from 30 s (bands at 29 k-points) to 97 s (bands at 320 k-points) on 16 vCPUs (Intel Xeon), summing to 6.6 min.", "BoltzTraP2, band interpolation and Boltzmann transport (22 atoms, 7 bands, 391 irreducible k-points): 15 s on 4 vCPUs (AMD EPYC).", "Together these used 1.8 vCPU-hours."]}}